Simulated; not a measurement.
{"formula": "TmAcNpO6", "space_group": "P-31c", "property": "magnetic ground state among collinear orders", "method": {"name": "r²SCAN", "program": "our DFT code", "known_error": "On compounds of Ce, Yb and the actinides in our tests, it told rightly whether a magnet has a net moment or is an antiferromagnet in 29 of 41, and gave moments to 30 of 43 that have no magnetic order."}, "notes": ["The moments are spins alone, and a site's is that within a sphere whose radius is about 0.4 of its atom's shortest bond.", "The values with spin–orbit coupling rest on a further run, with no atom moved and the spins started along c. All the others leave it out. That run, and the one without it on the same k-points, are VASP's in r²SCAN, since our DFT code can't add it with our PAW files that hold 4f electrons in the core. VASP's hold them there too. A small change in an actinide's spin doesn't show that the coupling matters little.", "Tm is calculated as trivalent, with its 4f electrons held in the core, so their moment and levels are left out. Its PAW file is pslibrary's, regenerated with an added f projector that was set by agreement with VASP.", "Tm's empty 4f level may really lie below the conduction band, and narrow the gap.", "A partly filled 5f shell has several states in r²SCAN, and a calculation can end in one that is up to 0.1 eV per atom above the lowest, with another gap and another ranking of the magnetic orders.", "The moments on neptunium are the spins alone, without the orbital moment, which opposes the spin and is usually as large or larger. The real moments on neptunium, and their order, may be quite different, or they may vanish.", "r²SCAN puts the filled 5f levels of neptunium too high and the empty ones too low, so the real gap may be much wider than r²SCAN's, as it was by 1.5 to 2 eV in our tests of three dioxides.", "With spin–orbit coupling a gap in r²SCAN is usually too narrow, so it needn't be nearer the real one than the gap without.", "The ground state's values with spin–orbit coupling are our DFT code's without it, plus the changes that VASP finds in r²SCAN, since our DFT code can't add it with our PAW files that hold 4f electrons in the core."], "caution": "Some of these results are doubtful; see the notes after them.", "values": {"magnetic_order_without_4f_moments": "ferromagnetic", "kind_of_order_is_decided_in_this_method": false, "net_moment_without_4f_moments_μB_per_formula_unit": 1.0, "magnetisation_without_4f_moments_T": 0.079, "site_moments_without_4f_moments_μB": {"Np": 1.02, "O": -0.04}, "with_spin_orbit": {"sizes_of_spin_moments_without_4f_moments_μB": {"Np": 0.97}, "net_spin_moment_without_4f_moments_μB_per_formula_unit": 0.94}, "without_it_on_the_same_k_points": {"sizes_of_spin_moments_without_4f_moments_μB": {"Np": 1.03}, "net_spin_moment_without_4f_moments_μB_per_formula_unit": 1.0}, "list_of_orders": [{"order": "parallel spins", "energy_meV_per_magnetic_atom": 0}, {"order": "spins opposed in none of the Np–Np pairs at 5.73 Å and half at 6.14 Å", "energy_meV_per_magnetic_atom": 0.0}, {"order": "spins opposed in none of the Np–Np pairs at 5.73 Å and all at 6.14 Å", "energy_meV_per_magnetic_atom": 0.0}, {"order": "spins opposed in 2/3 of the Np–Np pairs at 5.73 Å and 1/3 at 6.14 Å", "energy_meV_per_magnetic_atom": 0.1}]}, "structure": {"cell": {"a": 5.734, "c": 10.34}, "sites": [["Tm", "2c", "1/3", "2/3", 0.25], ["Ac", "2b", 0, 0, 0], ["Np", "2d", "2/3", "1/3", 0.25], ["O", "12i", 0.0195, 0.3732, 0.6426]], "relaxed_in": "r²SCAN", "starting_structure": "a calculated one from the Alexandria database"}, "ground_state": {"method": "r²SCAN", "program": "our DFT code", "energy_above_hull_meV_per_atom": 0}, "notes_on_the_results": {"notes": ["By their coarse meshes of k-points, the list's energies can be several meV off.", "The magnetic order is undecided, since the lowest states are too close to rank with confidence. One of them has opposed spins and no net moment, and the values are for another.", "This is the lowest state found from seven collinear starts. The list's distances and energies, per Np, are from rougher runs with fewer k-points, on the structure relaxed from parallel spins. The list leaves out further states, from +0.2 up.", "The ground state's band edges weren't searched for again with spin–orbit coupling, so its gap with that may be too wide."]}}